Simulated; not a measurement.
{"formula": "MgPd3Al6", "space_group": "P2_1/m", "property": "optical response and colour of a metal", "method": {"name": "r²SCAN", "program": "dft", "known_error": "In our tests on 21 metals, its reflectance near 633 nm missed the measured one by 4 percentage points in the median, but by 19 to 28 in copper, TiN and AuAl₂, and in an earlier test by 38 in VN."}, "notes": ["The spectrum is that of independent particles, without local fields or spin–orbit coupling. The free electrons' damping isn't calculated, but taken as 0.1 eV. The transitions between bands are smeared by 0.1 eV, and their lifetimes, which would smooth peaks and dips, are left out.", "A reflectance is a flat surface's at normal incidence, and the colour is that of its mirror reflection in daylight. They and ε are means over polarisations. The film is free-standing and has that mean ε, and the sunlight is AM1.5G. The sphere is far smaller than the wavelength, and a value for a range is a mean over photon energy. The dip is the lowest clear local minimum from 390 to 750 nm, and its place is only rough.", "The lowest plasmon is taken as the first energy at which ε₁ rises through zero with an ε₂ under 2, or under 5 if that zero is sharp. The strongest peak of energy loss can lie far higher. Over 8 eV ε₁ often grazes zero, so the plasmon can be many eV wide, and another zero could have counted. Its energy hasn't been tested against measurement."], "structure": {"cell": {"a": 7.89, "b": 4.082, "c": 10.378, "beta": 98.86}, "sites": [["Mg", "2e", 0.0188, 0.25, 0.2752], ["Pd", "2e", 0.1266, 0.25, 0.5612], ["Pd", "2e", 0.3674, 0.25, 0.3269], ["Pd", "2e", 0.7506, 0.25, 0.0522], ["Al", "2e", 0.0662, 0.25, 0.9328], ["Al", "2e", 0.4201, 0.25, 0.0644], ["Al", "2e", 0.4459, 0.25, 0.5797], ["Al", "2e", 0.6767, 0.25, 0.2815], ["Al", "2e", 0.7353, 0.25, 0.81], ["Al", "2e", 0.7932, 0.25, 0.5584]], "relaxed_in": "r²SCAN", "starting_structure": "a calculated one from the Alexandria database"}, "values": {"unscreened_plasma_energy_of_free_electrons_eV": 4.36, "least_unscreened_plasma_energy_over_polarisations_eV": 2.95, "polarisation_of_plasmon_and_onset": "in the direction in which the crystal conducts best", "lowest_plasmon_eV": 16.12, "interband_onset_eV": null, "reflectance_percent": {"450 nm": 56, "550 nm": 56, "633 nm": 57, "650 nm": 57}, "permittivity_at_633_nm": {"ε1": -1.8, "ε2": 23}, "dip_in_reflectance": {"wavelength_nm": 480, "reflectance_percent": 54}, "interband_ε2": {"0.5 eV": 71, "0.75 eV": 42, "1 eV": 35, "1.25 eV": 28, "1.5 eV": 23, "2 eV": 22, "3 eV": 18, "5 eV": 5.7}, "plasmonic_quality_−ε1/ε2_at_633_nm": 0.08, "colour_CIELAB": {"L*": 80, "a*": 1, "b*": 1, "C*": 1}, "sunlight_absorbed_by_an_opaque_piece_percent": 38, "daylight_through_a_10_nm_film_percent": 21, "width_of_hyperbolic_range_eV": 0.0, "absorption_of_a_small_sphere_in_water_um2_per_um3": {"400 to 700 nm": 14, "700 to 1350 nm": 5.2}, "mean_interband_ε2_from_800_to_2500_nm": 36}, "ground_state": {"method": "r²SCAN", "program": "dft", "energy_above_hull_meV_per_atom": 79, "magnetic_order": "none"}, "notes_on_the_results": {"notes": ["The free electrons' plasma energy is 4.36 eV (5.6 along b, 4.1 at 27° from c and 3.0 at 36° from a). The plasmon is given for light polarised in the direction in which the crystal conducts best. With the transitions between bands, the lowest plasmon lies at 16.12 eV, where that polarisation's ε₁ rises through zero and ε₂, with the free electrons' part, is 0.61.", "For light polarised in the direction in which the crystal conducts best, the ε₂ of the transitions between bands is already over 1 at 0.3 eV, the lowest energy that is looked at, so no onset is given. A clear window, in which it stays under 1 just above the plasmon, is looked for only where the plasmon lies under 5 eV.", "At 633 nm, depending on the polarisation, the reflectance runs from 53 to 60%, a contrast of 7 points.", "The absorption of a small sphere of it in water has no strong, clear peak between 0.5 and 5 eV, but rises to 94 μm² per μm³ by 5 eV. The sphere's plasmon needs ε₁ near −3.5 and a small ε₂.", "From 0.70 eV to 1.22 eV, ε₁ is negative for one polarisation and positive for another, and that is the widest of several such stretches. But to count as hyperbolic it has to be larger in size than ε₂ in both, and no such range is 0.05 eV wide. Within that stretch it comes nearest at 0.92 eV, where ε is −40 + 30i along b and 7.6 + 44i at 26° from a."]}, "run_times": {"this_property": ["r²SCAN single point with independent-particle optics (20 atoms, 210 k-points, 105-point k-mesh for the optics, 213 bands, k·p interpolation between the k-points): 2.5 min on 16 vCPUs (Intel Xeon)."]}}